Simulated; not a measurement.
{"formula": "Ba2PdPtCu6", "space_group": "R-3m", "property": "optical response and colour of a metal", "method": {"name": "r²SCAN", "program": "dft", "known_error": "In our tests on 21 metals, its reflectance near 633 nm missed the measured one by 4 percentage points in the median, but by 19 to 28 in copper, TiN and AuAl₂, and in an earlier test by 38 in VN."}, "notes": ["The spectrum is that of independent particles, without local fields or spin–orbit coupling. The free electrons' damping isn't calculated, but taken as 0.1 eV. The transitions between bands are smeared by 0.1 eV, and their lifetimes, which would smooth peaks and dips, are left out.", "A reflectance is a flat surface's at normal incidence, and the colour is that of its mirror reflection in daylight. They and ε are means over polarisations. The film is free-standing and has that mean ε, and the sunlight is AM1.5G. The sphere is far smaller than the wavelength, and a value for a range is a mean over photon energy.", "r²SCAN puts the filled d bands of Cu too high, so any transitions from them begin too low, in a true metal by some tenths of an eV."], "caution": "Some of these results are doubtful; see the notes after them.", "structure": {"cell": {"a": 6.534, "c": 16.319}, "sites": [["Ba", "6c", 0, 0, 0.3025], ["Pd", "3a", 0, 0, 0], ["Pt", "3b", 0, 0, 0.5], ["Cu", "18h", 0.1242, 0.8758, 0.1281]], "relaxed_in": "r²SCAN", "starting_structure": "a calculated one from the Alexandria database"}, "values": {"unscreened_plasma_energy_of_free_electrons_eV": null, "polarisation_of_plasmon_and_onset": "none, as they are those of the mean ε", "lowest_plasmon_eV": null, "interband_onset_eV": null, "reflectance_percent": {"450 nm": 49, "550 nm": 52, "633 nm": 62, "650 nm": 62}, "permittivity_at_633_nm": {"ε1": -8.2, "ε2": 20}, "interband_ε2": {"0.5 eV": 31, "0.75 eV": 29, "1 eV": 34, "1.25 eV": 35, "1.5 eV": 26, "2 eV": 18, "3 eV": 11, "5 eV": 4.5}, "plasmonic_quality_−ε1/ε2_at_633_nm": 0.41, "colour_CIELAB": {"L*": 79, "a*": 6, "b*": 5, "C*": 7}, "sunlight_absorbed_by_an_opaque_piece_percent": 44, "daylight_through_a_10_nm_film_percent": 31, "width_of_hyperbolic_range_eV": 0.0, "absorption_of_a_small_sphere_in_water_um2_per_um3": {"400 to 700 nm": 20, "700 to 1350 nm": 4.0}, "mean_interband_ε2_from_800_to_2500_nm": 31}, "ground_state": {"method": "r²SCAN", "program": "dft", "energy_above_hull_meV_per_atom": 96, "magnetic_order": "none"}, "notes_on_the_results": {"notes": ["In this method it is a semimetal, whose few free carriers depend on how the Fermi level is smeared. Their plasma energy comes out about 0.8 eV (0.8 across c and 0.6 along c), which is too rough to count as a value, and the plasmon gets none either.", "Up to 8 eV, the mean ε₂ of the transitions between bands has a local peak of 42 at 1.1 eV. It is already over 1 at 0.3 eV, the lowest energy that is looked at, so no onset is given.", "At 633 nm, by axis, ε is −11 + 21i across c and −1.9 + 17i along c. Depending on the polarisation, it reflects 67% across c and 54% along c, a contrast of 13 points.", "The absorption of a small sphere of it in water has no strong, clear peak between 0.5 and 5 eV, but rises to 91 μm² per μm³ by 5 eV. The sphere's plasmon needs ε₁ near −3.5 and a small ε₂.", "From 2.15 eV to 2.84 eV, ε₁ is negative for one polarisation and positive for another, and that is the widest of several such stretches. But to count as hyperbolic it has to be larger in size than ε₂ in both, and no such range is 0.05 eV wide. Within that stretch it comes nearest at 2.28 eV, where ε is −5.6 + 12i across c and 4.2 + 13i along c.", "The remaining notes are on the crystal's structure and ground state.", "The crystal's relaxation began in space group R-3 with 10 atoms in the primitive cell, and ended within 0.03 Å of the higher symmetry of space group R-3m.", "Started from a learned potential's guess instead, DFT relaxes the crystal into another form, with space group R-3 and 19.40 Å³ per atom, which is 6 meV per atom lower, and which the energy above the hull doesn't count.", "The ground state's bands, in r²SCAN, touch or overlap only slightly, and that functional can close a real gap."]}, "run_times": {"this_property": ["r²SCAN single point with independent-particle optics (10 atoms, 196 k-points, 163 bands, k·p interpolation between the k-points): 2.4 min on 4 vCPUs (Intel Xeon)."]}}